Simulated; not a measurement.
{"formula": "La2Rh4ZnP3", "space_group": "P-4m2", "property": "orbital make-up of the electronic states", "method": {"name": "r²SCAN, with Löwdin's projections of the states", "program": "our DFT code", "known_error": "In our tests on 61 crystals, our DFT code and VASP agreed within 0.05 eV on a centre and 1 point on a share nine times in ten, but another choice of orbitals often changes a share by 10 to 60% of itself, and typically moves a centre by 0.1 eV, or by 0.3 for an early metal's d and 0.7 for a metal's p."}, "notes": ["Our DFT code projects the states on free atoms' orbitals, made orthogonal by Löwdin's method, and our own script averages over energy, so counts and shares are approximate.", "A shell's centre is the mean energy of the middle 80% of its filled states, over all its element's atoms, and its marks are the means around their 10% and 90% points. Its count includes its share of the bonds, so a formally empty shell has one too.", "In our tests against measurement (in arXiv:1505.05245 and arXiv:2007.11150), r²SCAN put the d states of Zn and Cd 1.6 to 3.2 eV too high.", "Energies are from the Fermi level, and states are counted down to −12 eV, or −17 for La 5d, Zn 3d and P 3p. A shell may have gaps between its marks, so its centre is a mean and needn't be a level. Weight in a distant band can pull a mark far out, and the centre too.", "Densities of states are of both spins, and are converged to about 5%, except beside narrow peaks and in dips. Those at the Fermi level are averaged over about 0.1 eV, so beside a steep edge they take in its tail.", "The rest of the states lies in shells that aren't named, such as most elements' outer s, or in no orbital, as between the atoms. Most metals' empty p shells aren't projected on, so their neighbours' counts and shares take in part of that weight.", "The d shell of La is wide enough to take in part of the neighbours' states, so its weight in the filled states and at the Fermi level can be too high.", "The f shell of La is empty in the free atom, so its count is mixed in from other states, and its weight in the filled states and at the Fermi level depends much on the projection."], "values": {"filled_shells": {"La 5d": {"electrons_per_atom": 2.3, "centre_eV": -3.08, "lower_mark_eV": null, "upper_mark_eV": -0.5}, "La 4f": {"electrons_per_atom": 0.2, "centre_eV": -2.23, "lower_mark_eV": -5.7, "upper_mark_eV": -0.4}, "Rh 4d": {"electrons_per_atom": 8.4, "centre_eV": -3.12, "lower_mark_eV": -5.6, "upper_mark_eV": -1.3}, "Zn 3d": {"electrons_per_atom": 9.9, "centre_eV": -7.77, "lower_mark_eV": -7.9, "upper_mark_eV": -7.2}, "P 3p": {"electrons_per_atom": 3.6, "centre_eV": -4.53, "lower_mark_eV": -6.3, "upper_mark_eV": -1.1}}, "states_at_the_fermi_level_per_eV_per_atom": 0.52, "mean_states_per_eV_per_atom_in_ranges_from_the_fermi_level": {"−1.5 to 0 eV": 0.5, "−0.3 to 0 eV": 0.4, "0 to 0.3 eV": 0.81, "0 to 1.5 eV": 0.48}, "shares_at_the_fermi_level_percent": {"Rh 4d": 49, "La 5d": 21, "P 3p": 18, "La 4f": 3, "the rest": 9}, "states_at_the_fermi_level_per_eV_per_atom_of_its_element": {"La 5d": 0.54, "La 4f": 0.077, "Rh 4d": 0.64, "Zn 3d": 0.013, "P 3p": 0.31}}, "structure": {"cell": {"a": 4.147, "c": 9.941}, "sites": [["La", "2g", 0, 0.5, 0.2536], ["Rh", "1a", 0, 0, 0], ["Rh", "1b", 0.5, 0.5, 0], ["Rh", "2g", 0, 0.5, 0.6306], ["Zn", "1c", 0.5, 0.5, 0.5], ["P", "1d", 0, 0, 0.5], ["P", "2g", 0, 0.5, 0.8669]], "relaxed_in": "r²SCAN", "starting_structure": "a calculated one from the Alexandria database"}, "ground_state": {"method": "r²SCAN", "program": "our DFT code", "energy_above_hull_meV_per_atom": 47, "magnetic_order": "none"}, "notes_on_the_results": {"notes": ["Part of La 5d lies far down, among the s bands, which pull its lower mark down to −8.6 eV, so that isn't given as a value.", "Within 1.5 eV of the Fermi level the density of states, per eV and atom and averaged over about 0.1 eV, is highest (0.93) at +0.20 eV. It stays above half of that from −0.08 to +0.53 eV. Within 1.5 eV of the Fermi level it is lowest (0.29) at the upper end of that range."]}, "run_times": {"this_property": ["Our DFT code, r²SCAN single point with density of states (10 atoms, 324 k-points, 1,792-point k-mesh for the density of states): 28 s on 16 vCPUs (AMD EPYC)."]}}